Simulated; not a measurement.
{"title": "The residual resistivity of TiC (rock salt) with Si on sites of Ti, 5.8 for each 100 of all its sites, which is 12% of its Ti sites", "composition, at.%": {"Ti": 44.2, "C": 50.0, "Si": 5.8}, "the perfect crystal": "TiC (rock salt), Fm-3m (225)", "series": ["The residual resistivity of TiC (rock salt) with Si on sites of Ti", "The residual resistivity of TiC (rock salt) with defects, about 6 for each 100 of all the crystal's sites", "The residual resistivity of carbides with Si on sites of the other element, about 6 for each 100 of all the crystal's sites"], "method": "The Kubo–Greenwood formula, summed by our own script on the levels and velocities of plane-wave PAW DFT in VASP 6.6.1, in r²SCAN, PBEsol and LDA, all on structures that PBEsol relaxed at 520 eV on 2×2×2 k-points. Each method has one self-consistent run on each cell, on 8 other inequivalent k-points, at 400 eV, with a Gaussian smearing of 0.1 eV and the PBE PAW datasets C, Si and Ti_pv. The runs have no spin, and no moments were tried. A periodic cell conducts perfectly by itself, so each one's conductivity, as a mean over directions, was summed with an added scattering rate η of 0.1 to 0.5 eV (a Lorentzian's half width), and fitted to 1/(ρ + aη) + cη. The result is the cells' mean ρ, and the extrapolation is our own. The atoms are at rest, so it leaves out phonons, as well as grain boundaries, surfaces, spin–orbit coupling and localisation beyond the cell.", "structures found by": "Three supercells of different shapes each had 104 Ti and 104 C sites. In each, 12 random Ti atoms were replaced by Si. Each cell was shaken and relaxed on the learned potential PET-MAD, and PBEsol then relaxed its atoms and its cell. The disorder is frozen in, and wasn't annealed. We didn't calculate whether the crystal would hold so much, or would hold it in this form, so a real film may instead have other defects, clusters or a second phase.", "our tests": "We compared about 680 of our results with about 3 defects for each 100 sites, in PBEsol, with the dilute limit by another method and program, which they needn't match exactly. In hosts with ample carriers, about 530 defects with no spin gave a median of 0.99 times that limit, with four fifths between 0.78 and 1.22 times, and all between 0.3 and 2.5. Another 70 weak scatterers, whose limit is under 5 µΩ·cm, gave 0.8 to 2.3 times, and 34 that were run with spin 0.2 to 1.9. In semimetals and other hosts with few carriers, 46 gave 0.1 to 3.3 times. That leaves out the cases that we call unresolved and ten whose guests lay in another place, and no larger amount was compared. The functionals share these errors, so their spread is no bound on them.", "lab check": "This method narrowly passed its lab check on crystals. r²SCAN (or PBEsol, for three with moments) was off by a factor of 1.32 on average, where our limit for passing is 1.35, against the measured residual resistivities of 21 crystals with 2 to 26% of vacancies or solutes. It gave 0.6 to 1.3 times the measured value, but 3.5 times for one nitride whose perfect crystal is unstable. It put in the right order all ten pairs that differ only in amount, and whose measured values differ by over 20%. None had interstitials or exchanged atoms, and none was of NiAl, TiN, Ru, Mo, Rh or Ir.", "doubts": ["The perfect crystal should give zero, but gives 3.3 µΩ·cm in r²SCAN, 7.7 µΩ·cm in PBEsol and 8.7 µΩ·cm in LDA, as the fit can take low transitions between a crystal's own bands for scattering. This value may be too high by about as much.", "Some of these results are doubtful; see the notes after them."], "the methods' range, as % of their mean": 45, "each element's rough share of the states at the Fermi level within the atoms' spheres, in r²SCAN, %": {"Ti": 66, "C": 33, "Si": 1}, "the first cell": {"vectors, Å": [[6.407, -8.556, 6.401], [-10.689, -6.423, 0.004], [4.275, -6.415, -10.669]], "atoms, Å": [["C", -2.13, -17.12, -4.27], ["C", -2.13, -8.56, -8.56], ["C", 6.47, -14.98, -2.14], ["C", 8.55, -12.89, -2.14], ["C", 0.0, -17.11, -2.12], ["C", 2.13, -10.69, -6.4], ["C", 4.27, -8.56, -6.41], ["C", -4.28, -12.84, -6.39], ["C", 0.0, -14.97, -4.26], ["C", 2.14, -12.84, -4.26], ["C", 4.27, -10.7, -4.27], ["C", -4.28, -14.97, -4.26], ["C", 2.14, -14.98, -2.12], ["C", 4.27, -12.84, -2.13], ["C", 6.41, -10.7, -2.14], ["C", -2.14, -14.91, -2.13], ["C", -4.27, -8.55, -6.31], ["C", 4.27, -14.98, 0.02], ["C", 6.41, -12.84, 0.0], ["C", -2.14, -17.11, 0.01], ["C", -2.14, -10.69, -6.36], ["C", -0.01, -8.56, -6.33], ["C", 2.13, -6.42, -6.46], ["C", -6.41, -10.7, -6.39], ["C", -2.14, -12.83, -4.19], ["C", -0.01, -10.65, -4.25], ["C", 2.07, -8.56, -4.26], ["C", 4.27, -6.41, -4.26], ["C", -4.27, -10.65, -4.24], ["C", -0.05, -12.83, -2.12], ["C", 2.12, -10.7, -2.13], ["C", 4.26, -8.55, -2.12], ["C", -4.24, -12.83, -2.12], ["C", 0.0, -14.97, 0.01], ["C", 2.13, -12.83, 0.06], ["C", 4.26, -10.7, 0.02], ["C", -4.28, -14.97, 0.01], ["C", -4.27, -6.38, -4.26], ["C", 4.21, -12.83, 2.14], ["C", 6.41, -10.69, 2.14], ["C", -2.14, -14.97, 2.14], ["C", -2.16, -8.56, -4.15], ["C", -0.02, -6.47, -4.27], ["C", 2.14, -4.27, -4.26], ["C", -6.32, -8.55, -4.17], ["C", -2.14, -10.73, -2.03], ["C", -0.09, -8.56, -2.21], ["C", 2.13, -6.42, -2.13], ["C", -6.41, -10.65, -2.13], ["C", -2.14, -12.76, -0.08], ["C", -0.04, -10.7, 0.0], ["C", 2.13, -8.56, 0.06], ["C", 4.26, -6.42, 0.01], ["C", -4.24, -10.69, -0.01], ["C", 0.05, -12.83, 2.13], ["C", 2.13, -10.71, 2.14], ["C", 4.19, -8.56, 2.21], ["C", -4.29, -12.84, 2.13], ["C", -6.41, -6.46, -2.14], ["C", 2.13, -12.83, 4.21], ["C", 4.27, -10.65, 4.27], ["C", -4.35, -14.98, 4.27], ["C", -4.27, -8.56, -2.23], ["C", -2.15, -6.46, -2.14], ["C", 0.0, -4.28, -2.13], ["C", -8.49, -8.56, -2.13], ["C", -2.15, -8.64, -0.1], ["C", -0.01, -6.43, -0.01], ["C", 2.14, -4.28, 0.05], ["C", -6.41, -8.55, -0.07], ["C", -2.14, -10.69, 2.05], ["C", 0.06, -8.56, 2.12], ["C", 2.13, -6.42, 2.13], ["C", -6.48, -10.7, 2.13], ["C", -2.14, -12.83, 4.26], ["C", 0.01, -10.7, 4.31], ["C", 2.21, -8.56, 4.19], ["C", 4.27, -6.47, 4.27], ["C", 0.0, -17.11, -6.41], ["C", -6.42, -4.22, 0.0], ["C", 6.35, -17.11, -4.27], ["C", 8.54, -14.97, -4.28], ["C", -0.01, -19.26, -4.27], ["C", -4.28, -6.42, -0.02], ["C", -2.14, -4.28, 0.0], ["C", -0.01, -2.14, 0.0], ["C", -8.55, -6.42, 0.0], ["C", -4.27, -8.56, 2.1], ["C", -2.13, -6.42, 2.12], ["C", 0.06, -4.28, 2.13], ["C", -4.28, -15.03, -8.54], ["C", 2.15, -14.98, -6.42], ["C", 4.28, -12.84, -6.41], ["C", 6.41, -10.7, -6.47], ["C", -2.14, -14.98, -6.4], ["C", 2.2, -17.11, -4.26], ["C", 4.28, -15.04, -4.27], ["C", 6.42, -12.85, -4.28], ["C", -2.14, -12.83, -8.53], ["C", 0.0, -10.69, -8.54], ["C", 2.13, -8.5, -8.54], ["C", 4.21, -6.42, -8.54], ["C", -4.27, -10.7, -8.52], ["C", 0.0, -12.83, -6.4], ["Si", 4.27, -17.11, -4.26], ["Si", 2.13, -6.42, -8.56], ["Si", -0.01, -8.56, -4.25], ["Si", -2.14, -12.83, -2.12], ["Si", 2.13, -12.83, 2.14], ["Si", -4.27, -8.57, -4.26], ["Si", -2.16, -8.55, -2.13], ["Si", -2.14, -10.7, -0.01], ["Si", 2.13, -8.57, 2.13], ["Si", 4.27, -8.57, 4.28], ["Si", -6.41, -8.56, -2.14], ["Si", 2.14, -4.29, 2.13], ["Ti", 6.41, -12.83, -6.41], ["Ti", 2.13, -19.25, -4.26], ["Ti", 6.41, -14.98, -4.29], ["Ti", 8.55, -12.84, -4.27], ["Ti", 0.0, -12.84, -8.54], ["Ti", 2.15, -10.68, -8.53], ["Ti", 4.27, -8.55, -8.54], ["Ti", -2.14, -17.13, -6.41], ["Ti", 0.0, -14.98, -6.41], ["Ti", 2.14, -12.84, -6.41], ["Ti", 4.27, -10.7, -6.4], ["Ti", 0.02, -17.11, -4.26], ["Ti", 2.14, -14.98, -4.27], ["Ti", 4.28, -12.86, -4.27], ["Ti", 6.41, -10.69, -4.28], ["Ti", 0.0, -19.25, -2.13], ["Ti", 2.14, -17.12, -2.11], ["Ti", 4.29, -14.98, -2.13], ["Ti", 6.42, -12.84, -2.14], ["Ti", -4.29, -12.85, -8.53], ["Ti", -2.14, -10.69, -8.52], ["Ti", 0.0, -8.56, -8.51], ["Ti", -4.28, -14.98, -6.4], ["Ti", -2.14, -12.84, -6.38], ["Ti", 0.0, -10.7, -6.39], ["Ti", 2.14, -8.56, -6.4], ["Ti", 4.27, -6.42, -6.4], ["Ti", -2.14, -14.98, -4.26], ["Ti", 0.0, -12.83, -4.26], ["Ti", 2.14, -10.7, -4.26], ["Ti", 4.26, -8.56, -4.26], ["Ti", -2.14, -17.11, -2.13], ["Ti", 0.0, -14.98, -2.13], ["Ti", 2.13, -12.84, -2.12], ["Ti", 4.27, -10.7, -2.13], ["Ti", 0.0, -17.11, 0.03], ["Ti", 2.14, -14.98, 0.02], ["Ti", 4.27, -12.83, 0.0], ["Ti", 6.41, -10.69, 0.0], ["Ti", -4.27, -10.7, -6.38], ["Ti", -2.13, -8.56, -6.36], ["Ti", 0.0, -6.42, -6.39], ["Ti", 2.14, -4.28, -6.4], ["Ti", -4.28, -12.83, -4.25], ["Ti", -2.14, -10.7, -4.21], ["Ti", 2.13, -6.42, -4.28], ["Ti", -4.28, -14.98, -2.13], ["Ti", 0.0, -10.71, -2.13], ["Ti", 2.12, -8.56, -2.12], ["Ti", 4.28, -6.41, -2.13], ["Ti", -2.14, -14.95, 0.0], ["Ti", 0.0, -12.83, 0.0], ["Ti", 2.12, -10.7, 0.01], ["Ti", 4.27, -8.56, 0.02], ["Ti", -2.13, -17.12, 2.15], ["Ti", 0.0, -14.97, 2.14], ["Ti", 4.27, -10.7, 2.14], ["Ti", -6.41, -10.71, -4.26], ["Ti", -2.15, -6.41, -4.26], ["Ti", -0.01, -4.29, -4.26], ["Ti", -4.28, -10.71, -2.12], ["Ti", -0.01, -6.42, -2.14], ["Ti", 2.14, -4.28, -2.12], ["Ti", -4.29, -12.84, 0.01], ["Ti", -0.01, -8.57, -0.04], ["Ti", 2.13, -6.42, 0.0], ["Ti", -4.3, -14.98, 2.14], ["Ti", -2.13, -12.83, 2.11], ["Ti", 0.01, -10.69, 2.14], ["Ti", 4.26, -6.41, 2.14], ["Ti", -2.16, -14.97, 4.26], ["Ti", -0.01, -12.84, 4.26], ["Ti", 2.13, -10.7, 4.26], ["Ti", -4.28, -6.41, -2.14], ["Ti", -2.14, -4.27, -2.13], ["Ti", 0.01, -2.14, -2.13], ["Ti", -6.41, -10.7, -0.01], ["Ti", -4.29, -8.56, -0.04], ["Ti", -2.14, -6.44, -0.01], ["Ti", 0.0, -4.28, 0.0], ["Ti", -4.3, -10.69, 2.12], ["Ti", -2.13, -8.56, 2.1], ["Ti", 0.0, -6.42, 2.12], ["Ti", -4.28, -12.83, 4.27], ["Ti", -2.14, -10.69, 4.24], ["Ti", 0.02, -8.56, 4.25], ["Ti", -8.55, -8.56, 0.0], ["Ti", -6.42, -6.39, 0.0], ["Ti", -4.28, -4.27, -0.01], ["Ti", -2.16, -2.14, 0.0], ["Ti", 10.68, -14.97, -4.27], ["Ti", -6.42, -8.56, 2.11]]}, "notes_on_the_results": {"doubts": ["In r²SCAN the cells differ so much that the value is over 15% unsure.", "In r²SCAN, PBEsol and LDA a higher range of η moves the value by over 20%.", "In r²SCAN the cells have so few levels near the Fermi level that the extrapolation is doubtful.", "The methods differ by over 30%."]}, "run_times": ["relaxations with the learned potential PET-MAD, and not DFT, 4 runs (208 atoms): 20 to 22 s each on 4 vCPUs (Intel Xeon).", "PBEsol relaxation, in VASP, 9 runs (208 atoms): 537 to 3,654 s each on 32 vCPUs (AMD EPYC, Intel Xeon).", "r²SCAN single point with optical matrix elements, in VASP, 6 runs (208 atoms): 1,411 to 2,434 s each on 32 vCPUs (AMD EPYC, Intel Xeon).", "PBEsol single point with optical matrix elements, in VASP, 6 runs (208 atoms): 963 to 1,756 s each on 32 vCPUs (AMD EPYC).", "LDA single point with optical matrix elements, in VASP, 6 runs (208 atoms): 1,264 to 1,767 s each on 32 vCPUs (AMD EPYC)."]}